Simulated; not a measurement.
{"formula": "GeP3", "space_group": "Pmm2", "property": "optical response and colour of a metal", "method": {"name": "r²SCAN", "program": "dft", "known_error": "In our tests on 21 metals, its reflectance near 633 nm missed the measured one by 4 percentage points in the median, but by 19 to 28 in copper, TiN and AuAl₂, and in an earlier test by 38 in VN."}, "notes": ["The spectrum is that of independent particles, without local fields or spin–orbit coupling. The free electrons' damping isn't calculated, but taken as 0.1 eV. The transitions between bands are smeared by 0.1 eV, and their lifetimes, which would smooth peaks and dips, are left out.", "A reflectance is a flat surface's at normal incidence, and the colour is that of its mirror reflection in daylight. They and ε are means over polarisations. The film is free-standing and has that mean ε, and the sunlight is AM1.5G. The sphere is far smaller than the wavelength, and a value for a range is a mean over photon energy.", "The lowest plasmon is taken as the first energy at which ε₁ rises through zero with an ε₂ under 2, or under 5 if that zero is sharp."], "caution": "The crystal's structure or ground state is in some doubt; see the notes after the results.", "values": {"unscreened_plasma_energy_of_free_electrons_eV": 6.48, "least_unscreened_plasma_energy_over_polarisations_eV": 3.2, "polarisation_of_plasmon_and_onset": "along b", "lowest_plasmon_eV": null, "interband_onset_eV": null, "reflectance_percent": {"450 nm": 59, "550 nm": 60, "633 nm": 58, "650 nm": 58}, "permittivity_at_633_nm": {"ε1": 11, "ε2": 24}, "interband_ε2": {"0.5 eV": 40, "0.75 eV": 16, "1 eV": 8.4, "1.25 eV": 11, "1.5 eV": 16, "2 eV": 25, "3 eV": 23, "5 eV": 13}, "colour_CIELAB": {"L*": 82, "a*": -1, "b*": 0, "C*": 1}, "sunlight_absorbed_by_an_opaque_piece_percent": 39, "daylight_through_a_10_nm_film_percent": 17, "width_of_hyperbolic_range_eV": 1.12, "absorption_of_a_small_sphere_in_water_um2_per_um3": {"400 to 700 nm": 8.5, "700 to 1350 nm": 1.9}, "mean_interband_ε2_from_800_to_2500_nm": 16}, "structure": {"cell": {"a": 3.574, "b": 4.899, "c": 3.927}, "sites": [["Ge", "1a", 0, 0, 0], ["P", "1b", 0, 0.5, 0.1419], ["P", "1c", 0.5, 0, 0.5965], ["P", "1d", 0.5, 0.5, 0.5046]], "relaxed_in": "r²SCAN", "starting_structure": "a calculated one from the Alexandria database"}, "ground_state": {"method": "r²SCAN", "program": "dft", "energy_above_hull_meV_per_atom": 132, "magnetic_order": "none"}, "notes_on_the_results": {"notes": ["The free electrons' plasma energy is 6.48 eV (3.9 along a, 10.0 along b and 3.2 along c). The plasmon is given for light polarised along b, where the crystal conducts best. That polarisation's ε₁ doesn't rise through zero between 0.1 and 18 eV, so it has no plasmon there.", "Up to 8 eV, the mean ε₂ of the transitions between bands has a local peak of 26 at 2.2 eV. For light polarised along b, the ε₂ of the transitions between bands is already over 1 at 0.3 eV, the lowest energy that is looked at, so no onset is given.", "At 633 nm, by axis, ε is 17 + 31i along a, −10 + 21i along b and 26 + 20i along c. Depending on the polarisation, it reflects 56% along a, 66% along b and 51% along c, a contrast of 14 points by the unrounded values.", "Between 0.5 and 5 eV, a small sphere of it in water absorbs with its most prominent peak at 0.61 eV, where its cross-section for each volume is 4.8 μm² per μm³ and ε is −1.8 + 6.2i for the polarisation that absorbs most. By 5 eV that cross-section has risen further, to 40. The sphere's plasmon needs ε₁ near −3.5 and a small ε₂.", "From 0.70 eV to 1.82 eV the crystal is hyperbolic: ε₁ is negative for one polarisation and positive for another, and in both larger in size than ε₂. The loss matters least at 1.00 eV, where ε is 18 + 12i along a, −108 + 21i along b and 17 + 5.1i along c. Its lower end is set by the positive ε₁, and just beyond it ε is 4.3 + 5.0i along c. Its upper end is set by the negative ε₁, and just beyond it ε is −16 + 16i along b.", "The remaining notes are on the crystal's structure and ground state.", "Another structure of this formula, a measured one (COD 1527464) in space group R-3m, lies 90 meV per atom below the crystal."]}, "run_times": {"this_property": ["r²SCAN single point with independent-particle optics (4 atoms, 864 k-points, 432-point k-mesh for the optics, 37 bands, k·p interpolation between the k-points): 39 s on 4 vCPUs (Intel Xeon)."]}}